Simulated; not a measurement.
{"title": "The resistivity that dilute Ni adds to ZrSi2", "method": "Plane-wave PAW DFT in our DFT code, at 570 eV with a Fermi–Dirac smearing of 0.1 eV. In a small cell of 72 sites, r²SCAN relaxed each defect from one or more shaken starts with no symmetry, and the lowest end was searched for lower electronic and magnetic states in each functional but LAK, which is run without spin, and only where r²SCAN finds no moment. A moment that gains under 0.01 eV is dropped. That form, and up to two within 0.2 eV of it, were then relaxed with their symmetry held in a large cell of 216 sites at the crystal's own lattice, which chose between them. The resistivity is that of a lone defect in the infinite metal, to all orders in the large cell's self-consistent potential (on 3×3×3 k-points), and is averaged over its equivalent sites and orientations. One at.% is one defect for each 100 of the crystal's atoms. PBEsol, RPBE and LAK take the same structure, scaled to their own volume of the crystal. It's the cold, dilute limit, with no phonons, clusters or Kondo effect, and with no spin–orbit coupling unless that is named.", "our tests": "In our r²SCAN tests on about ten symmetric defects in six good metals, a denser mesh or a smearing of 0.04 eV changed the resistivity by at most 2%, and a cell of half the size by at most 4% (or 5% for one very weak scatterer). On 28 impurities' places, about twice as many fresh starts of the same kinds found nothing lower by more than about 0.01 eV, but other kinds of start often did. The functionals' spread is no bound on the error. Where H, B, C, N, O, F, P, S, Cl or Ar stands for a host atom, it was also searched from farther off that site. That found a lower form or pair at about one site in five, as their records say. Other guests had that search only in a few roomy hosts. About 600 of the searched sites also had a wider search in VASP, which led to a still lower form or pair at about 4% of them, so some of the rest probably have one too.", "lab check": "This method passed its lab check on elemental metals. The main method differed from the measured residual resistivities of 67 solutes and vacancies, in 12 elemental metals, by 30% on average, where our limit for passing is 35%. The 6 vacancies were off by a factor of 1.6 on average (5 too high), and the 12 solutes in cobalt by a factor of 1.6 on average (11 too low). The worst was a magnetic solute, too low by a factor of 4.9 in r²SCAN, but within a quarter in three other functionals. The main method differed from 6 less certain values, among them Ru's only two, by a factor of 2.3 on average. We found no measurement for Rh, Ir or a compound.", "host": {"formula": "ZrSi2", "structure": "C49", "space group": "Cmcm (63)", "a, b and c in r²SCAN, Å": [3.689, 14.871, 3.665]}, "defects": [{"defect": "Ni bound to a vacancy on the Zr site", "the added resistivity in the dilute limit, in µΩ·cm per at.%, as a mean over directions": {"r²SCAN": 59.5, "PBEsol": 57.3, "RPBE": 54.6, "LAK": 59.8}, "the methods' range, as % of their mean": 9, "that resistivity along each axis, in r²SCAN": {"a": 44.6, "b": 96.6, "c": 37.2}, "that resistivity from the small cell, in r²SCAN": {"relaxed": 64.0, "with the host's atoms left on their sites": 68.1}, "the relaxed defect, in r²SCAN": {"nearest atoms' distances from it, Å (and those of their sites in the perfect crystal)": ["1 Si at 2.17 (1.94)", "2 Si at 2.34 (2.34)", "1 Si at 2.52 (2.68)", "2 Si at 2.54 (2.79)"], "largest move of a host atom, Å": 0.25, "distance from the site's middle, Å": 0.9, "swelling of the crystal at a fixed number of sites, Å³, from the stress": -4.2, "Bader charge, e": -0.52, "host atoms' median Bader charges, e": {"Zr": 1.44}}, "search": {"starts": 1}}, {"defect": "Ni on the Si site 4c (number 1)", "the added resistivity in the dilute limit, in µΩ·cm per at.%, as a mean over directions": {"r²SCAN": 32.4, "PBEsol": 30.8, "RPBE": 31.2, "LAK": 33.2}, "the methods' range, as % of their mean": 8, "that resistivity along each axis, in r²SCAN": {"a": 26.1, "b": 52.9, "c": 18.2}, "that resistivity from the small cell, in r²SCAN": {"relaxed": 38.7, "with the host's atoms left on their sites": 41.3}, "the relaxed defect, in r²SCAN": {"nearest atoms' distances from it, Å (and those of their sites in the perfect crystal)": ["2 Si at 2.21 (2.35)", "4 Zr at 2.75 (2.74)"], "largest move of a host atom, Å": 0.16, "distance from the site's middle, Å": 0.06, "swelling of the crystal at a fixed number of sites, Å³, from the stress": -0.9, "Bader charge, e": -1.05, "host atoms' median Bader charges, e": {"Zr": 1.44}}, "search": {"starts": 1}, "doubts": ["Some of these results are doubtful; see the notes after them."], "notes_on_the_results": {"doubts": ["The small cell's value is 19% higher, so the large one's may not have converged."]}}, {"defect": "Ni on the Si site 4c (number 2)", "the added resistivity in the dilute limit, in µΩ·cm per at.%, as a mean over directions": {"r²SCAN": 34.2, "PBEsol": 31.0, "RPBE": 32.9, "LAK": 35.8}, "the methods' range, as % of their mean": 14, "that resistivity along each axis, in r²SCAN": {"a": 18.5, "b": 71.1, "c": 12.9}, "that resistivity from the small cell, in r²SCAN": {"relaxed": 40.7, "with the host's atoms left on their sites": 54.3}, "the relaxed defect, in r²SCAN": {"nearest atoms' distances from it, Å (and those of their sites in the perfect crystal)": ["4 Si at 2.44 (2.60)", "2 Zr at 2.86 (2.81)", "2 Zr at 2.88 (2.83)"], "largest move of a host atom, Å": 0.16, "swelling of the crystal at a fixed number of sites, Å³, from the stress": -3.3, "Bader charge, e": -0.51, "host atoms' median Bader charges, e": {"Zr": 1.44}}, "search": {"starts": 1}, "doubts": ["Some of these results are doubtful; see the notes after them."], "notes_on_the_results": {"doubts": ["The small cell's value is 19% higher, so the large one's may not have converged."]}}], "where it sits": {"about": "Each place's energy over the lowest one's, in eV, with any host atom that it replaces returned to the crystal. Vibrations are left out, and this doesn't say how much dissolves. The energies depend on the host's chemical potentials, and are given at the two outer bounds, where one of its own point defects costs nothing. A compound that forms a second phase first can stop an eV or more short of either. A functional is left out if those defects lack it, or if in it they would form by themselves. A place that is lowest at both bounds is lowest at any composition, and otherwise these don't settle it.", "at the bound that is rich in Zr": {"bound to a vacancy on the Zr site": {"r²SCAN": 3.36, "PBEsol": 4.09, "RPBE": 3.25}, "on the Si site 4c (number 1)": {"r²SCAN": 0.0, "PBEsol": 0.07, "RPBE": 0.0}, "on the Si site 4c (number 2)": {"r²SCAN": 0.1, "PBEsol": 0.0, "RPBE": 0.0}}, "at the bound that is rich in Si": {"bound to a vacancy on the Zr site": {"r²SCAN": 0.0, "PBEsol": 0.0, "RPBE": 0.0}, "on the Si site 4c (number 1)": {"r²SCAN": 1.34, "PBEsol": 1.45, "RPBE": 1.18}, "on the Si site 4c (number 2)": {"r²SCAN": 1.44, "PBEsol": 1.38, "RPBE": 1.18}}, "halfway between those": {"bound to a vacancy on the Zr site": {"r²SCAN": 1.01, "PBEsol": 1.35, "RPBE": 1.03}, "on the Si site 4c (number 1)": {"r²SCAN": 0.0, "PBEsol": 0.07, "RPBE": 0.0}, "on the Si site 4c (number 2)": {"r²SCAN": 0.1, "PBEsol": 0.0, "RPBE": 0.0}}}, "series": ["The resistivity of Ni in place of an atom in conductors for wiring", "The resistivity of foreign atoms on the Zr site of ZrSi2", "The resistivity of foreign atoms on the Si site 4c (number 1) of ZrSi2", "The resistivity of foreign atoms on the Si site 4c (number 2) of ZrSi2"], "structures, in r²SCAN": {"crystal": {"primitive vectors, Å": [[0.0, 0.0, -3.6654], [-3.6887, 0.0, 0.0], [-1.8443, 7.4354, 0.0]], "atoms, Å": ["Zr -3.6887 1.575 -0.9164", "Zr -1.8443 5.8604 -2.7491", "Si -1.8443 0.7683 -2.7491", "Si -3.6887 6.6671 -0.9164", "Si -1.8443 3.7137 -0.9164", "Si -3.6887 3.7217 -2.7491"], "supercell, in primitive vectors": [[-3, 3, 0], [3, 3, 0], [-3, 1, -2]]}, "Ni bound to a vacancy on the Zr site": {"place in the crystal, Å": [-3.689, 1.575, -0.916], "nearest atoms, from there": ["Ni 0 0.771 0.463", "Si -1.677 -0.672 1.708", "Si 1.677 -0.672 1.708", "Si 1.727 -0.761 -1.779", "Si -1.727 -0.761 -1.779", "Si 0 2.029 -1.719", "Si 1.845 2.139 0.041", "Si -1.845 2.139 0.041", "Si 1.817 -2.305 -0.01", "Si -1.817 -2.305 -0.01", "Si 0 2.299 2.004", "Zr 0 -3.16 1.836", "Zr 0 -3.161 -1.856", "Zr 0 0.034 3.675", "Zr -3.684 -0.013 -0.006", "Zr 3.684 -0.013 -0.006", "Zr 0 -0.012 -3.685", "Si 1.839 2.123 -3.658", "Si -1.839 2.123 -3.658", "Si -3.677 2.132 -1.815", "Si 3.677 2.132 -1.815", "Si 1.839 -2.261 3.604", "Si -1.839 -2.261 3.604", "Si -3.69 2.148 1.827", "Si 3.69 2.148 1.827", "Si -1.86 2.159 3.694", "Si 1.86 2.159 3.694"]}, "Ni on the Si site 4c (number 1)": {"place in the crystal, Å": [-1.844, 0.768, -2.749], "nearest atoms, from there": ["Ni 0 -0.062 0", "Si 0 -1.394 1.761", "Si 0 -1.394 -1.761", "Zr 1.851 0.797 -1.844", "Zr -1.851 0.797 -1.844", "Zr -1.851 0.797 1.844", "Zr 1.851 0.797 1.844", "Zr 1.866 -2.356 0", "Zr -1.866 -2.356 0", "Si -1.824 2.918 0", "Si 1.824 2.918 0", "Si 0 2.92 -1.824", "Si 0 2.92 1.824", "Si -3.665 -0.01 0", "Si 3.665 -0.01 0", "Si 0 -0.017 -3.677", "Si 0 -0.017 3.677", "Si 3.688 -1.533 1.839", "Si -3.688 -1.533 1.839", "Si 3.688 -1.533 -1.839", "Si -3.688 -1.533 -1.839", "Si 0 -4.469 0", "Zr 1.831 -2.332 3.655", "Zr 1.831 -2.332 -3.655", "Zr -1.831 -2.332 -3.655", "Zr -1.831 -2.332 3.655"]}, "Ni on the Si site 4c (number 2)": {"place in the crystal, Å": [-1.844, 3.714, -0.916], "nearest atoms, from there": ["Ni 0 -0.013 0", "Si -1.735 0.012 -1.721", "Si 1.735 0.012 -1.721", "Si 1.735 0.012 1.721", "Si -1.735 0.012 1.721", "Zr -1.88 -2.168 0", "Zr 1.88 -2.168 0", "Zr 0 2.181 -1.872", "Zr 0 2.181 1.872", "Si 0 -2.848 -1.816", "Si 0 -2.848 1.816", "Si -1.819 2.849 0", "Si 1.819 2.849 0", "Si 0 0.004 -3.66", "Si 0 0.004 3.66", "Si -3.686 -0.008 0", "Si 3.686 -0.008 0", "Si 0 -4.431 0", "Zr 1.849 -2.137 -3.671", "Zr -1.849 -2.137 -3.671", "Zr 1.849 -2.137 3.671", "Zr -1.849 -2.137 3.671", "Zr -3.697 2.147 1.835", "Zr -3.697 2.147 -1.835", "Zr 3.697 2.147 -1.835", "Zr 3.697 2.147 1.835"]}}, "run_times": ["r²SCAN relaxation of the perfect crystal in our DFT code (6 atoms): 23 s on 8 vCPUs (AMD EPYC).", "r²SCAN relaxations from several starts, without symmetry, in our DFT code, 3 runs (72 atoms): 637 to 703 s each on 16 vCPUs (AMD EPYC, AMD EPYC 9755).", "r²SCAN search for lower electronic states in our DFT code, 3 runs (72 atoms): 756 to 1,521 s each on 16 vCPUs (AMD EPYC 9755, Intel Xeon, Intel Xeon 6975P-C).", "PBEsol stresses of the perfect crystal, for its volume, in our DFT code (6 atoms): 41 s on 8 vCPUs (AMD EPYC).", "PBEsol search for lower electronic states in our DFT code, 3 runs (72 atoms): 228 to 278 s each on 16 vCPUs (AMD EPYC, AMD EPYC 9755, Intel Xeon 6975P-C).", "RPBE stresses of the perfect crystal, for its volume, in our DFT code (6 atoms): 40 s on 8 vCPUs (AMD EPYC).", "RPBE search for lower electronic states in our DFT code, 3 runs (72 atoms): 186 to 853 s each on 16 vCPUs (AMD EPYC, Intel Xeon).", "r²SCAN relaxation in our DFT code, 3 runs (216 atoms): 262 to 1,491 s each on 16 vCPUs (AMD EPYC, AMD EPYC 9755, Intel Xeon).", "r²SCAN residual resistivity in our DFT code, 9 runs (72 to 216 atoms): 292 to 1,924 s each on 16 vCPUs (AMD EPYC, Intel Xeon, Intel Xeon 6975P-C, Intel Xeon Platinum 8259CL, Intel Xeon Platinum 8488C).", "PBEsol residual resistivity in our DFT code, 3 runs (216 atoms): 439 to 866 s each on 16 vCPUs (AMD EPYC, AMD EPYC 9755).", "RPBE residual resistivity in our DFT code, 3 runs (216 atoms): 600 to 886 s each on 16 vCPUs (Intel Xeon, Intel Xeon 6975P-C).", "LAK stresses of the perfect crystal, for its volume, in our DFT code (6 atoms): 53 s on 8 vCPUs (AMD EPYC).", "LAK residual resistivity in our DFT code, 3 runs (216 atoms): 567 to 720 s each on 16 vCPUs (AMD EPYC, Intel Xeon 6975P-C).", "r²SCAN single point on the perfect supercell in our DFT code, 2 runs (72 to 216 atoms): 11 to 47 s each on 16 vCPUs (AMD EPYC).", "PBEsol single point on the perfect supercell in our DFT code (216 atoms): 28 s on 16 vCPUs (AMD EPYC).", "RPBE single point on the perfect supercell in our DFT code (216 atoms): 35 s on 16 vCPUs (AMD EPYC).", "r²SCAN stresses of the perfect crystal, for its volume, in our DFT code (6 atoms): 48 s on 8 vCPUs (AMD EPYC)."]}